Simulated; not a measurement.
{"material": "amorphous Y₀.₈Si₀.₂O₁.₆ on monolayer WSe₂", "family": "amorphous insulators on monolayer channels", "design": {"channel": "WSe2", "host": "Y", "guest": "Si", "share": 0.2, "nitrogen": 0}, "what": "one cell of amorphous Y₀.₈Si₀.₂O₁.₆", "formula": "Y32O64Si8", "method": "Quenched from the melt with the learned potential PET-MAD, which also gave the vibrations, and relaxed with its cell in r²SCAN (our DFT code). The gap with vibrations is from one snapshot, so its difference from the gap at rest is noisy. A gap is at Γ. It passes over one filled level for every 20 anions, and up to as many empty ones that are spread over fewer than ten atoms. The optical permittivity is from r²SCAN in VASP.", "check_against_measurements": {"summary": "This method failed its check, against 20 barriers for holes by photoemission on MoS₂ and WS₂ of one or more layers. A change of insulator was 1.31 eV off (root mean square), where 0.5 was allowed and predicting no change gives 1.28. The values were 1.0 eV off, and the worst, one each of TiO₂ and ZnO, 2.5 eV. Three changes of channel on silica were 0.95 eV off, against 0.57. Six conduction edges by internal photoemission were from 0.4 eV too low to 1.4 eV too high. These figures are from before hydrogen was tethered to the anions in the melt. The channel's gap, which the barrier for electrons subtracts, is unchecked, as are the density, the permittivity and the bonds.", "properties": {}}, "caveats": ["By our own rule, a cell is partly crystallised if its cations' strongest Bragg peak is over half a perfect crystal's. Glassy ones have 0.15 to 0.4 of it, and some lie between.", "The hybrid's gaps of these glasses can miss those of real films by about 2 eV either way. Silica's is 9.9 eV against a measured 8.9 (Afanas'ev and Stesmans, 2000)."], "quench_ps": 13.8, "partly_crystallised": false, "density_g_cm3": 4.653, "optical_permittivity_zz": 3.489, "gap_ev": {"r2scan": 4.415, "hse06": 5.426, "dielectric_dependent_pbe0": 6.501, "dielectric_dependent_pbe0_with_vibrations": 6.328}, "cations": {"Si": {"anions_around": 4.0, "median_bond_angstrom": 1.626}, "Y": {"anions_around": 6.656, "median_bond_angstrom": 2.312}}, "largest_force_left_ev_angstrom": 0.03, "structure_from_learned_potential": {"lattice_angstrom": [[11.357, 0.0, 0.0], [0.0, 11.357, 0.0], [0.0, 0.0, 11.357]], "sites_fractional": [["O", 0.9203, 0.7454, 0.6844], ["Y", 0.6312, 0.4076, 0.251], ["Y", 0.2867, 0.326, 0.7785], ["O", 0.9891, 0.0323, 0.73], ["Si", 0.4003, 0.7405, 0.4101], ["O", 0.5222, 0.5973, 0.6289], ["O", 0.6423, 0.0731, 0.5581], ["Si", 0.8501, 0.4697, 0.099], ["O", 0.5597, 0.7487, 0.0178], ["O", 0.4265, 0.3235, 0.3848], ["Y", 0.3084, 0.4639, 0.2993], ["O", 0.9464, 0.2987, 0.6221], ["O", 0.0715, 0.0959, 0.9329], ["O", 0.6522, 0.8678, 0.1887], ["Y", 0.7969, 0.9196, 0.7359], ["Y", 0.9626, 0.6927, 0.8908], ["O", 0.0922, 0.6101, 0.5003], ["O", 0.1488, 0.5565, 0.228], ["Y", 0.0867, 0.789, 0.5731], ["O", 0.9801, 0.4182, 0.1228], ["O", 0.7522, 0.3652, 0.1017], ["Y", 0.719, 0.193, 0.9997], ["O", 0.5697, 0.2341, 0.153], ["Y", 0.5898, 0.1808, 0.7295], ["O", 0.7226, 0.071, 0.8254], ["O", 0.3399, 0.8045, 0.2964], ["O", 0.1409, 0.1439, 0.3871], ["O", 0.6417, 0.8329, 0.6549], ["O", 0.9157, 0.9179, 0.5114], ["O", 0.8428, 0.5533, 0.9807], ["Y", 0.5982, 0.7077, 0.8074], ["Y", 0.2467, 0.7855, 0.8922], ["Y", 0.4886, 0.154, 0.3063], ["O", 0.0485, 0.8759, 0.8963], ["O", 0.6673, 0.0435, 0.3319], ["O", 0.7807, 0.046, 0.1126], ["O", 0.3904, 0.0566, 0.4475], ["Y", 0.4454, 0.8678, 0.1246], ["O", 0.2772, 0.4566, 0.6396], ["Y", 0.3307, 0.6363, 0.6515], ["Y", 0.6702, 0.6683, 0.5125], ["O", 0.1198, 0.356, 0.8702], ["O", 0.1757, 0.7259, 0.7281], ["O", 0.5356, 0.7872, 0.4268], ["O", 0.1643, 0.2269, 0.6514], ["Y", 0.441, 0.5932, 0.0038], ["Si", 0.908, 0.8497, 0.3868], ["O", 0.0394, 0.1453, 0.1575], ["Y", 0.5117, 0.419, 0.5507], ["Y", 0.0651, 0.293, 0.2736], ["Si", 0.0835, 0.9971, 0.8313], ["O", 0.6686, 0.3485, 0.6571], ["Y", 0.1403, 0.7363, 0.1615], ["Y", 0.9618, 0.5886, 0.3545], ["O", 0.3347, 0.1657, 0.9094], ["Y", 0.726, 0.4374, 0.8314], ["O", 0.1525, 0.9592, 0.5256], ["O", 0.2439, 0.3102, 0.1467], ["Y", 0.2895, 0.2243, 0.5052], ["Y", 0.8051, 0.359, 0.5079], ["O", 0.0384, 0.7966, 0.3494], ["O", 0.3864, 0.5988, 0.4154], ["O", 0.9601, 0.5292, 0.7517], ["O", 0.5963, 0.5429, 0.9084], ["Y", 0.149, 0.4558, 0.0256], ["Y", 0.4383, 0.3064, 0.0344], ["O", 0.4294, 0.2656, 0.647], ["O", 0.9398, 0.7768, 0.0913], ["Si", 0.8782, 0.6079, 0.6679], ["O", 0.9465, 0.4, 0.3825], ["O", 0.1888, 0.3706, 0.4163], ["Y", 0.4921, 0.9334, 0.5682], ["Si", 0.3519, 0.035, 0.8483], ["Y", 0.7456, 0.7252, 0.0752], ["Si", 0.7112, 0.1268, 0.4448], ["Y", 0.9898, 0.2446, 0.801], ["Y", 0.0899, 0.4337, 0.5732], ["O", 0.3191, 0.7325, 0.0723], ["O", 0.6503, 0.491, 0.4287], ["O", 0.3379, 0.7963, 0.5296], ["O", 0.4003, 0.6941, 0.8257], ["Y", 0.9731, 0.9757, 0.0901], ["O", 0.7423, 0.6029, 0.714], ["O", 0.4478, 0.0255, 0.7442], ["Y", 0.0224, 0.0996, 0.5394], ["O", 0.6554, 0.2536, 0.4037], ["O", 0.5765, 0.2787, 0.8986], ["O", 0.8363, 0.2927, 0.8911], ["O", 0.3703, 0.0524, 0.194], ["Si", 0.7368, 0.9729, 0.2262], ["O", 0.3684, 0.9442, 0.9567], ["O", 0.8627, 0.5563, 0.5358], ["O", 0.8669, 0.9389, 0.2797], ["O", 0.7964, 0.5578, 0.2031], ["Y", 0.2136, 0.1164, 0.0865], ["O", 0.1255, 0.6448, 0.9802], ["O", 0.8474, 0.1526, 0.4597], ["Y", 0.2304, 0.9707, 0.3542], ["O", 0.1528, 0.9348, 0.1549], ["O", 0.2233, 0.9856, 0.7935], ["O", 0.7778, 0.7919, 0.8867], ["O", 0.3357, 0.4396, 0.9388], ["O", 0.8202, 0.7381, 0.3918], ["O", 0.4693, 0.4685, 0.1601]]}, "structure_after_r2scan": {"lattice_angstrom": [[11.289, 0.144, 0.115], [0.144, 11.508, -0.176], [0.115, -0.176, 11.25]], "sites_fractional": [["O", 0.9159, 0.7458, 0.678], ["Y", 0.631, 0.4164, 0.2446], ["Y", 0.2955, 0.3239, 0.7819], ["O", 0.9919, 0.0323, 0.7266], ["Si", 0.4016, 0.7424, 0.4113], ["O", 0.5234, 0.591, 0.6272], ["O", 0.658, 0.0585, 0.5705], ["Si", 0.85, 0.4757, 0.0914], ["O", 0.5602, 0.7417, 0.021], ["O", 0.4206, 0.3263, 0.386], ["Y", 0.2999, 0.466, 0.3069], ["O", 0.9549, 0.304, 0.6174], ["O", 0.0734, 0.1003, 0.9315], ["O", 0.6498, 0.8796, 0.1816], ["Y", 0.791, 0.9174, 0.7307], ["Y", 0.9668, 0.6982, 0.8861], ["O", 0.0934, 0.6076, 0.5019], ["O", 0.1439, 0.5575, 0.2259], ["Y", 0.0866, 0.7883, 0.5698], ["O", 0.9781, 0.4167, 0.1138], ["O", 0.7472, 0.3791, 0.0848], ["Y", 0.7213, 0.1943, 0.9986], ["O", 0.5758, 0.242, 0.1608], ["Y", 0.5938, 0.1796, 0.7334], ["O", 0.7192, 0.0662, 0.8332], ["O", 0.344, 0.8088, 0.2993], ["O", 0.1445, 0.1471, 0.3886], ["O", 0.6378, 0.8252, 0.6561], ["O", 0.9108, 0.9175, 0.5118], ["O", 0.8478, 0.5578, 0.9739], ["Y", 0.5981, 0.7059, 0.8111], ["Y", 0.246, 0.7877, 0.8949], ["Y", 0.4929, 0.158, 0.3103], ["O", 0.0468, 0.8825, 0.8962], ["O", 0.6674, 0.046, 0.3379], ["O", 0.7844, 0.0533, 0.1183], ["O", 0.3949, 0.0596, 0.4498], ["Y", 0.4447, 0.8686, 0.1233], ["O", 0.2884, 0.4525, 0.6391], ["Y", 0.3337, 0.6353, 0.6489], ["Y", 0.6672, 0.6608, 0.5129], ["O", 0.1196, 0.3698, 0.8591], ["O", 0.1714, 0.7261, 0.7287], ["O", 0.5393, 0.7803, 0.4233], ["O", 0.1702, 0.2224, 0.6597], ["Y", 0.4376, 0.5904, 0.0054], ["Si", 0.9022, 0.8444, 0.3872], ["O", 0.0389, 0.1427, 0.1604], ["Y", 0.5163, 0.4085, 0.5533], ["Y", 0.0612, 0.2923, 0.2735], ["Si", 0.084, 0.9987, 0.8291], ["O", 0.6713, 0.3459, 0.6631], ["Y", 0.1351, 0.7377, 0.1633], ["Y", 0.9604, 0.5821, 0.3535], ["O", 0.3308, 0.1638, 0.9107], ["Y", 0.7298, 0.4364, 0.8327], ["O", 0.149, 0.9539, 0.5139], ["O", 0.2401, 0.3084, 0.147], ["Y", 0.2867, 0.2297, 0.5059], ["Y", 0.8075, 0.3561, 0.5063], ["O", 0.0321, 0.7857, 0.3473], ["O", 0.3799, 0.6042, 0.4145], ["O", 0.9693, 0.5374, 0.744], ["O", 0.59, 0.5393, 0.9014], ["Y", 0.1473, 0.4603, 0.0255], ["Y", 0.4334, 0.3048, 0.045], ["O", 0.4341, 0.2589, 0.6469], ["O", 0.9421, 0.781, 0.087], ["Si", 0.8788, 0.6095, 0.6644], ["O", 0.9198, 0.3966, 0.3567], ["O", 0.1758, 0.3742, 0.4204], ["Y", 0.4961, 0.9325, 0.5673], ["Si", 0.3517, 0.0335, 0.8479], ["Y", 0.7489, 0.7299, 0.0759], ["Si", 0.7119, 0.1232, 0.4562], ["Y", 0.9999, 0.2457, 0.7975], ["Y", 0.0948, 0.4438, 0.5944], ["O", 0.3175, 0.7363, 0.073], ["O", 0.6512, 0.4836, 0.4276], ["O", 0.3433, 0.7987, 0.5371], ["O", 0.3986, 0.6921, 0.8263], ["Y", 0.9751, 0.9772, 0.0887], ["O", 0.7447, 0.5989, 0.7161], ["O", 0.4519, 0.0248, 0.7448], ["Y", 0.0224, 0.0966, 0.536], ["O", 0.6426, 0.246, 0.4319], ["O", 0.5711, 0.2733, 0.9051], ["O", 0.8359, 0.2851, 0.8805], ["O", 0.3731, 0.0582, 0.1948], ["Si", 0.7372, 0.9772, 0.2262], ["O", 0.3669, 0.9456, 0.957], ["O", 0.8645, 0.5516, 0.5326], ["O", 0.8638, 0.9316, 0.2791], ["O", 0.7966, 0.566, 0.1982], ["Y", 0.2152, 0.1145, 0.0867], ["O", 0.1277, 0.6464, 0.9788], ["O", 0.8486, 0.1535, 0.4581], ["Y", 0.2388, 0.9774, 0.3501], ["O", 0.1554, 0.9343, 0.155], ["O", 0.2256, 0.9823, 0.7909], ["O", 0.7769, 0.792, 0.8864], ["O", 0.3358, 0.4354, 0.9451], ["O", 0.8157, 0.7355, 0.3941], ["O", 0.4635, 0.4703, 0.163]]}, "run_times": ["r²SCAN and HSE06 on the channel in our DFT code, 2 runs (3 to 12 atoms): 24 to 45 s each on 16 vCPUs (AMD EPYC, Intel Xeon).", "melt, quench and vibrations of the glass with PET-MAD, 6 runs (104 atoms): 2,905 to 3,006 s each on 4 vCPUs (AMD EPYC).", "r²SCAN relaxation of the glass in our DFT code, 6 runs (104 atoms): 149 to 583 s each on 16 vCPUs (AMD EPYC, Intel Xeon).", "levels of the glass in our DFT code, once with HSE06 and twice with dielectric-dependent PBE0, 6 runs (104 atoms): 224 to 432 s each on 16 vCPUs (AMD EPYC, Intel Xeon).", "melt and quench of the film with PET-MAD, 16 runs (129 atoms): 1,687 to 2,812 s each on 4 vCPUs (AMD EPYC).", "relaxation of the sheet on the film with PET-MAD and D3, 16 runs (165 atoms): 199 to 352 s each on 4 vCPUs (Intel Xeon).", "r²SCAN+rVV10 relaxation of the stack in our DFT code, 16 runs (165 atoms): 76 to 188 s each on 16 vCPUs (AMD EPYC)."]}